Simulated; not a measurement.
{"formula": "Zr2Se", "space_group": "C2/m", "property": "band gap", "method": {"name": "HSE06, without phonons or spin–orbit coupling", "program": "dft", "known_error": "In our tests HSE06 closed several narrow gaps, of up to 0.3 eV, and an optical one of 0.75 eV. A zero can also be false where the real crystal has a lower symmetry."}, "notes": ["The calculation keeps the crystal's symmetry, so it could miss a gap that needs orbitals or charges to order, or atoms to pair."], "structure": {"cell": {"a": 15.206, "b": 3.644, "c": 9.901, "beta": 90.45}, "sites": [["Zr", "4i", 0.0857, 0, 0.0813], ["Zr", "4i", 0.2174, 0, 0.3754], ["Zr", "4i", 0.2525, 0, 0.8778], ["Zr", "4i", 0.4106, 0, 0.1779], ["Se", "4i", 0.1453, 0, 0.6305], ["Se", "4i", 0.4123, 0, 0.7094]], "relaxed_in": "r²SCAN", "starting_structure": "a calculated one from the Alexandria database"}, "values": {"band_gap_eV": 0.0}, "ground_state": {"method": "r²SCAN", "program": "dft", "energy_above_hull_meV_per_atom": 95, "band_gap_eV": 0.0, "magnetic_order": "none"}, "notes_on_the_results": {"notes": ["The remaining notes are on the crystal's structure and ground state.", "The crystal lies 95 meV per atom above another structure of this formula, a measured one (COD 2107069) in space group Pnnm."]}, "run_times": {"this_property": ["HSE06 single point with band energies (12 atoms, 81 k-points, bands at 14 k-points): 55 s on 16 vCPUs (AMD EPYC)."]}}